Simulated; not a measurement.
{"formula": "Ta4GaC3", "space_group": "P6_3/mmc", "property": "Bader charges", "method": {"name": "r²SCAN, with Bader's analysis of the density", "program": "our DFT code", "known_error": "In our tests on over 100 crystals, our DFT code's and VASP's mean charges of an element differed by 0.01 e in the median, and by about 0.3 e at most, in perchlorates, where our DFT code's match a calculation with all the electrons."}, "notes": ["Sites are numbered by element in the order of the structure's list, and are given only where an element's atoms differ by 0.05 e or more.", "A Bader charge is not an oxidation state: in a salt it's usually smaller, and in an alloy it also counts how the atoms share the space.", "Our own script averages the atoms' charges, and gives any maximum of the density on a bond between two like atoms of a non-metal or metalloid to those atoms.", "Electrons between the atoms, as in an electride, count as an atom's unless the density has a maximum there.", "The values leave out spin–orbit coupling."], "structure": {"cell": {"a": 3.137, "c": 23.811}, "sites": [["Ta", "4e", 0, 0, 0.159], ["Ta", "4f", "1/3", "2/3", 0.0561], ["Ga", "2c", "1/3", "2/3", 0.25], ["C", "2a", 0, 0, 0], ["C", "4f", "1/3", "2/3", 0.6092]], "relaxed_in": "r²SCAN", "starting_structure": "a calculated one, made by putting other elements into a structure from the Materials Project or the Crystallography Open Database and relaxing it with the learned potential PET-OMat"}, "values": {"mean_charges_e": {"Ta": 1.66, "Ga": -0.67, "C": -2.0}, "charges_of_unlike_sites_e": {"Ta1": 1.35, "Ta2": 1.98, "C1": -1.95, "C2": -2.02}, "mean_basin_volumes_Å3": {"Ta": 12.2, "Ga": 18.8, "C": 11.2}}, "ground_state": {"method": "r²SCAN", "program": "our DFT code", "energy_above_hull_meV_per_atom": 0, "magnetic_order": "none"}, "run_times": {"this_property": ["Our DFT code, r²SCAN single point with Bader charges (16 atoms, 768 k-points): 12 s on 16 vCPUs (AMD EPYC)."]}}